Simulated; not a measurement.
{"formula": "TiNb5C4", "space_group": "C2/m", "property": "relaxed structure and formation energy", "method": {"name": "r²SCAN", "program": "dft", "known_error": "On alloys and other crystals with few anions or none in our tests, it missed measured formation enthalpies by 0.05 eV per atom and volumes by 1.5% on average. Its competing phases and elements may have used any of our builds. Put on one zero, their energies agreed within 0.13 meV per atom in nine of ten, but about one magnetic run in fifty ended in another state."}, "notes": ["A learned potential took the relaxation's first steps, and DFT finished it. No distortion of lower symmetry was looked for, except any that an order of spins or orbitals brings, so the crystal may be unstable against one.", "The hull is built from a list of measured and predicted phases of these elements, in the same method. Most of those were relaxed by a learned potential and then loosely by DFT, which in a few left the potential's cell as it was.", "In our tests the cohesive energies of 22 transition metals missed by 0.4 eV per atom on average, and a compound carries its elements' errors in proportion.", "The states at the Fermi level are averaged over about 0.1 eV.", "A label such as Nb1 counts that element's sites, in the structure's order.", "The formation energy is relative to ω-Ti (lower in r²SCAN than its usual form), bcc Nb and graphite.", "Our list of phases has no other structure of this formula, so none was compared."], "values": {"formation_energy_eV_per_atom": -0.657, "energy_above_hull_meV_per_atom": 46, "cohesive_energy_eV_per_atom": 7.39, "band_gap_eV": 0.0, "states_at_fermi_level_per_eV_per_atom": 0.38, "unenhanced_sommerfeld_coefficient_mJ_per_K2_per_mol_of_atoms": 0.9, "density_g_per_cm3": 7.24, "volume_Å3_per_atom": 12.86, "magnetic_order": "none", "dimensions_of_bonding": 3, "is_polar": false, "nearest_neighbours_Å": {"Nb–C": 2.15, "Ti–C": 2.19}, "neighbours": {"Ti": "6 C at 2.19 Å, 10 Nb (8 at 3.07 and 2 at 3.12 Å) and 2 Ti at 3.12 Å [TiC₆ octahedron]", "Nb1": "4 C at 2.21 Å, 2 Ti at 3.12 Å and 10 Nb (6 at 3.12 and 4 at 3.15 Å)", "Nb2": "3 C (1 at 2.15 and 2 at 2.16 Å), 10 Nb at 2.99 to 3.24 Å and 2 Ti at 3.07 Å", "Nb3": "4 C (2 at 2.16, 1 at 2.22 and 1 at 2.26 Å), 10 Nb at 2.99 to 3.24 Å and 2 Ti at 3.07 Å", "C1": "5 Nb (4 at 2.16 and 1 at 2.26 Å) and 1 Ti at 2.19 Å", "C2": "4 Nb (1 at 2.15, 2 at 2.21 and 1 at 2.22 Å) and 2 Ti at 2.19 Å"}, "lowest_mixture_of_other_formulas": [{"formula": "Nb2C", "space_group": "Pnma", "share_of_atoms": 0.45, "formation_energy_eV_per_atom": -0.591, "structure_is_from": "the Materials Project"}, {"formula": "Nb6C5", "space_group": "C2/m", "share_of_atoms": 0.367, "formation_energy_eV_per_atom": -0.699, "structure_is_from": "the Materials Project"}, {"formula": "Ti6C5", "space_group": "C2/m", "share_of_atoms": 0.183, "formation_energy_eV_per_atom": -0.984, "structure_is_from": "Alexandria"}], "energy_above_that_mixture_meV_per_atom": 46}, "structure": {"cell": {"a": 13.643, "b": 3.117, "c": 6.23, "beta": 103.93}, "sites": [["Ti", "2a", 0, 0, 0], ["Nb", "2c", 0, 0, 0.5], ["Nb", "4i", 0.3346, 0, 0.6752], ["Nb", "4i", 0.3356, 0, 0.1557], ["C", "4i", 0.1654, 0, 0.0855], ["C", "4i", 0.497, 0, 0.7507]], "relaxed_in": "r²SCAN", "before_relaxation": {"source": "a calculated one from the Alexandria database", "space_group": "C2/m", "cell": {"a": 13.688, "b": 3.133, "c": 6.263, "beta": 104}, "sites": [["Ti", "2a", 0, 0, 0], ["Nb", "2c", 0, 0, 0.5], ["Nb", "4i", 0.3342, 0, 0.6748], ["Nb", "4i", 0.3355, 0, 0.1551], ["C", "4i", 0.1654, 0, 0.0861], ["C", "4i", 0.4969, 0, 0.7513]]}}, "notes_on_the_results": {"notes": ["Through its 6 C, Ti shares edges with 2 Ti and 10 Nb, and corners with 6 Nb. Through its 4 C, Nb1 shares edges with 2 Ti and 2 Nb, and corners with 4 Ti and 8 Nb (Nb–C–Nb 90 to 92°). Through its 3 C, Nb2 shares edges with 2 Ti and 1 Nb, and corners with 9 Nb (Nb–C–Nb 92 to 180°). Through its 4 C, Nb3 shares edges with 2 Ti and 3 Nb, and corners with 1 Ti and 9 Nb (Nb–C–Nb 90 to 180°).", "No lower state came from starting with parallel or opposed spins."]}, "run_times": {"relaxation_and_ground_state": ["The learned potential PET-MAD, first guess at the structure, which DFT may not use (10 atoms): 14 s on 4 vCPUs (Intel Xeon).", "r²SCAN single point, 13 runs: from 6 s (10 atoms, 288 k-points, light settings) to 54 s (20 atoms, 144 k-points, spin-polarised, light settings) on 4 vCPUs, summing to 5.2 min.", "r²SCAN single point (20 atoms, 144 k-points, spin-polarised, light settings): 19 s on 16 vCPUs (AMD EPYC).", "r²SCAN relaxation (10 atoms, 288 k-points, 6 steps): 28 s on 4 vCPUs (Intel Xeon Platinum 8375C).", "r²SCAN single point with band energies (10 atoms, 405 k-points, bands at 463 k-points): 38 s on 4 vCPUs (Intel Xeon 6975P-C).", "Together these used 31 vCPU-minutes."]}}